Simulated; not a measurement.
{"film": "amorphous In–Ga–Zn oxide (In:Ga:Zn = 1:1:4)", "defect": "one H in an oxygen vacancy", "method": "Plane-wave PAW DFT in VASP 6.6.1, with the potentials In_d, Ga_d_GW, Zn, O and H, at 450 eV, in a periodic amorphous cell of about 72 metal atoms, made self-consistent at the one k-point (¼, ¼, ¼). Each run begins with a rough one in PBEsol, which in a charged cell gives a BRMIX warning, as it starts from neutral atoms. Every run is a single point at a structure that r²SCAN relaxed in our DFT code, in a cell that a learned potential had quenched. A defect's structure is a minimum from a search about one site. It needn't be the lowest there, nor its charge the stable one. The cell has one defect for about 100 O, and a uniform background cancels any charge. Its O are matched to the perfect film's by the least movement, which also names any vacant site, and a distance from the defect is from the nearest of that site and its H. r²SCAN and LAK are meta-GGAs, and HSE06 is a screened hybrid. A quadrupole coupling, as NMR sees it, is C_Q = eQV_zz/h, where V_zz is the largest principal value in size of the electric field gradient at the nucleus, with the atoms at rest and no spin. η is that tensor's asymmetry, from 0 to 1, and near 1 the sign of C_Q means little. Q is 2.85783 for ²H, −25.58 for ¹⁷O, 772 for ¹¹⁵In, 107 for ⁷¹Ga and 122 for ⁶⁷Zn, in mb (Pyykkö, Mol. Phys. 116, 1328, 2018), the last good to 8%. The cores are frozen, so their polarisation is left out. The atoms described are any H, any hydroxyl's O, the nearest metal to any H on metal and, where electrons are trapped, the nearby metal or pair of metals whose spheres gain most s electrons in r²SCAN. Beside an H, those must also match the metals that hold the electrons in our DFT code. If that leaves no O or no metal, the most changed one is added, which is that within 4 Å whose 1s level the defect moves most, up or down. In, Ga and Zn count as bonded to O within 2.65, 2.35 and 2.5 Å, and to H within 2.45, 2.2 and 2.25, and H to O within 1.3.", "film's_making": "The film is modelled by 6 cubic, periodic and stoichiometric cells of 156 atoms, with no surface and no hydrogen of their own. A learned potential cooled each from a melt, at 10 K/ps from 1,900 to 700 K, at no pressure. 2 more of this film's cells were dropped for beginning to crystallise. r²SCAN relaxed the cells to zero pressure, though a cube keeps a shear stress of about 1 GPa, and aged them: it put a vacancy (neutral, and +2) or a proton at each O, or a hydride beside each metal atom, relaxed, undid that and relaxed again, and kept any form that was over 0.04 eV lower with no O–O or metal–metal bond. A wider search can still find lower ones. A sputtered or ALD film isn't made so, and its structure may differ.", "known_errors": "Against PySCF's r²SCAN with all electrons in 11 small molecules, the gradients at In, Ga and Zn were on average 10 to 12% too small with the usual potentials, and 2 to 4% with semicore ones, which free the next s and p shells. With either they were about 4% too small at O, and 3% too large at H. In four cells of amorphous InGaZnO₄, semicore potentials raised In's by 10%, Ga's by 9% and Zn's by 4%. No value here is corrected for that. In five defects' cells with the usual potentials, a cutoff of 600 eV or four k-points moved an element's in r²SCAN by under 1% on average. No larger cell was tried, and no second code has repeated a film.", "lab_check": "Against seven measured couplings of Zn, Ga and O in crystalline oxides and hydroxides, r²SCAN's median miss was 20%, which misses our bar of 15%, LAK's 20% and HSE06's 18%. r²SCAN's were 20 to 26% too small at three Ga, 43% at the one Zn, and up to 17% too large at three O. With semicore potentials, which we tried afterwards, its median miss was 18%. We found none at In or H, or in a film.", "series": "Quadrupole couplings: single H atoms in oxygen vacancies in amorphous In–Ga–Zn oxide (In:Ga:Zn = 1:1:4)", "cell": {"name": "cell 4, site 118, from a later search", "atoms_with_no_defect": "In12 Ga12 Zn48 O84", "side_Å": 12.52, "film's_density_g/cm³": 5.7}, "charge": "−1", "hydrogen_is": "H on metal", "metals_about_the_vacant_site_in_the_perfect_film": "GaZn2", "atoms_within_4_Å_of_the_defect_or_described_below,_by_their_numbers_in_this_cell,_xyz_in_Å": "the vacant site: 0.15 -1.33 -0.40; H 155: 0.00 0.00 0.00; Zn 59: 1.40 -0.87 -0.95; Zn 34: -1.44 -0.11 -0.65; Ga 18: 0.70 -3.02 0.03; Zn 47: 1.38 2.04 -0.07; O 101: 1.52 1.02 -1.81; O 148: -2.51 -1.75 -0.96; O 122: 2.00 1.11 1.63; O 106: -2.67 1.00 0.43; O 77: -0.21 2.81 0.63; O 88: -0.65 -3.72 1.15; O 81: -1.86 1.08 -2.19; Zn 28: -0.08 1.21 -2.94; O 102: 2.14 -3.25 1.18; O 139: 3.31 -0.65 -0.36; In 3: -1.65 2.05 1.90; Zn 68: 1.31 -3.67 -2.55; O 154: 2.45 -2.05 -2.78; O 126: -0.91 0.65 3.23; O 151: 0.79 -4.69 -0.98; In 4: -2.64 -3.35 0.49; O 143: 0.15 -0.47 -3.94; Ga 16: 3.56 0.23 1.20; In 6: 1.14 0.93 3.56; O 90: -0.52 -3.80 -3.40; In 7: -2.54 -3.00 -2.77", "about_this_form": ["In r²SCAN this form's highest filled level lies over the conduction edge or within 0.3 eV of it, so in a larger cell the band may take its electrons.", "Its H is bonded as at charge +1, and metals nearby trap the two further electrons. Except in Ga-rich films with no In, such forms nearly always lie over their site's form at +1 in HSE06, even with the Fermi level at the conduction edge."], "nuclei": [{"nucleus": "²H of atom 155", "is": "an H on metal", "neighbours_(and_how_many_O_each_metal_has)": "Zn at 1.59 Å (3 O), Zn at 1.90 Å (3 O); nearest O at 2.57 and 2.81 Å", "C_Q_MHz": {"r²SCAN": 0.06, "LAK": 0.062, "HSE06": 0.062}, "η": {"r²SCAN": 0.28, "LAK": 0.28, "HSE06": 0.29}}, {"nucleus": "¹⁷O of atom 102", "is": "the most changed O within 4 Å", "neighbours_(and_how_many_O_each_metal_has)": "Ga at 1.86 Å (3 O), Zn at 1.94 Å (4 O), In at 2.05 Å (6 O)", "from_the_defect_Å": 3.19, "in_the_perfect_film": "Ga at 1.82 Å (4 O), Zn at 1.97 Å (4 O), In at 2.08 Å (6 O)", "moved_from_there_Å": 0.34, "in_the_perfect_film_in_r²SCAN": {"C_Q_MHz": 5.12, "η": 0.56}, "C_Q_MHz": {"r²SCAN": 4.96, "LAK": 4.62, "HSE06": 5.25}, "η": {"r²SCAN": 0.85, "LAK": 0.85, "HSE06": 0.87}}, {"nucleus": "⁶⁷Zn of atom 34", "is": "the nearest metal to an H on metal", "neighbours": "O at 1.98, 1.98 and 1.99 Å; H at 1.59 Å; nearest metal Zn at 2.95 Å", "from_the_defect_Å": 1.59, "in_the_perfect_film": "O at 1.92, 1.98, 1.98 and 1.99 Å; nearest metal Zn at 3.02 Å", "moved_from_there_Å": 0.24, "in_the_perfect_film_in_r²SCAN": {"C_Q_MHz": -19.2, "η": 0.23}, "C_Q_MHz": {"r²SCAN": -18.3, "LAK": -18.6, "HSE06": -19.4}, "η": {"r²SCAN": 0.68, "LAK": 0.69, "HSE06": 0.64}}, {"nucleus": "⁷¹Ga of atom 18", "is": "a metal with a share of the trapped electrons", "neighbours": "O at 1.86, 1.88 and 1.96 Å; nearest metal Zn at 2.46 Å", "from_the_defect_Å": 1.83, "in_the_perfect_film": "O at 1.82, 1.82, 1.83 and 1.88 Å; nearest metal Ga at 2.97 Å", "moved_from_there_Å": 0.33, "s_electrons_gained_in_r²SCAN": 0.14, "in_the_perfect_film_in_r²SCAN": {"C_Q_MHz": 13.3, "η": 0.58}, "C_Q_MHz": {"r²SCAN": -25.1, "LAK": -26.6, "HSE06": -27.2}, "η": {"r²SCAN": 0.67, "LAK": 0.63, "HSE06": 0.62}}], "other_atoms_within_4_Å": {"columns": "the atom (and its neighbours), its distance from the defect in Å, C_Q in MHz in the perfect film in r²SCAN, the same here in r²SCAN, LAK and HSE06, and η here in r²SCAN", "rows": ["Zn 59 (3 O and 1 H, was 4 O) 1.43 -21.4 26.2 27.1 27.3 0.66", "Zn 47 (4 O) 2.46 -13.2 -14.4 -14.7 -15.1 0.21", "O 101 (Zn4) 2.57 1.78 -1.26 -1.20 -1.33 0.56", "O 148 (In2Zn2) 2.75 2.37 1.14 1.12 1.22 0.38", "O 122 (InGaZn) 2.81 5.22 5.22 4.87 5.44 0.54", "O 106 (InZn3) 2.88 -2.27 -2.45 -2.33 -2.62 0.37", "O 77 (InZn2) 2.88 4.73 4.84 4.43 5.12 0.31", "O 88 (InGa2) 2.96 4.87 5.18 4.80 5.31 0.70", "O 81 (Zn4) 3.07 2.06 2.36 2.18 2.51 0.81", "Zn 28 (4 O) 3.18 9.5 -12.6 -12.8 -13.1 0.75", "O 139 (GaZn2) 3.23 5.49 5.51 5.20 5.66 0.58", "In 3 (4 O, was 5 O) 3.25 209 213 210 224 0.34", "Zn 68 (4 O) 3.38 -14.2 -14.4 -14.6 -15.0 0.90", "O 154 (GaZn4, was GaZn3) 3.39 2.62 3.14 3.10 3.34 0.34", "O 126 (In2Zn) 3.41 5.93 5.98 5.47 6.30 0.56", "O 151 (InGaZn) 3.47 -3.96 -3.29 -3.09 -3.41 0.69", "In 4 (6 O) 3.56 -194 -120 -118 -126 0.59", "O 143 (GaZn2) 3.63 4.33 4.01 3.63 4.23 0.51", "Ga 16 (4 O) 3.76 8.7 12.6 12.7 13.3 0.67", "In 6 (5 O) 3.85 -235 -187 -185 -198 0.43", "O 90 (In2GaZn) 3.94 3.60 3.62 3.43 3.78 0.66", "In 7 (6 O) 3.96 184 230 226 243 0.80"]}, "run_times": ["r²SCAN ground state, with core levels and field gradients, in VASP, 2 runs (156 atoms): 666 to 700 s each on 16 vCPUs (AMD EPYC).", "LAK ground state, with core levels and field gradients, in VASP (156 atoms): 574 s on 16 vCPUs (AMD EPYC).", "HSE06 ground state, with core levels and field gradients, in VASP (156 atoms): 2,932 s on 16 vCPUs (AMD EPYC)."]}